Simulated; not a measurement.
{"formula": "Ca3MgO4", "space_group": "Cmmm", "property": "refractive index and optical absorption", "method": {"name": "r²SCAN by independent particles, moved to HSE06's gap, without excitons, local fields, phonons or spin–orbit coupling", "program": "dft", "known_error": "In our tests on 54 crystals with direct gaps over 1.2 eV, it missed the refractive index measured below the gap by 3% on average, while Abbe numbers were about a quarter too high, and absorption near the edge was often only half the measured."}, "notes": ["The onsets rest on HSE06's gap, which is too narrow in such oxides, and leave out excitons, which lower a real edge and so take back some of that error: little of it in MgO, and more than all of it in cubic Li₂O.", "The remaining notes are on the crystal's structure and ground state.", "The gap in r²SCAN is typically 20 to 30% too narrow, by our tests."], "structure": {"cell": {"a": 6.603, "b": 9.329, "c": 3.302}, "sites": [["Ca", "2a", 0, 0, 0], ["Ca", "4f", 0.25, 0.25, 0.5], ["Mg", "2b", 0.5, 0, 0], ["O", "4h", 0.2641, 0, 0.5], ["O", "4i", 0, 0.2577, 0]], "relaxed_in": "r²SCAN", "starting_structure": "a calculated one from the Alexandria database"}, "values": {"refractive_index_at_long_wavelengths": 1.81, "electronic_permittivity": 3.26, "refractive_index_at_589_nm": 1.83, "birefringence_at_long_wavelengths": 0.002, "birefringence_at_589_nm": 0.002, "abbe_number": 46, "onset_of_direct_absorption_at_1_per_μm_eV": 5.95, "onset_above_band_gap_eV": 0.34, "onset_of_direct_absorption_at_10_per_μm_eV": 6.31, "direct_absorption_at_589_nm_per_μm": 0, "efficiency_of_an_ideal_solar_cell_0.5_μm_thick_by_direct_absorption_percent": 0.0}, "ground_state": {"method": "r²SCAN", "program": "dft", "energy_above_hull_meV_per_atom": 85, "magnetic_order": "none"}, "notes_on_the_results": {"notes": ["Every transition is moved up by 1.12 eV, which makes the least direct gap 5.67 eV, as in HSE06. The band gap in HSE06 is 5.61 eV, and without phonons nothing is absorbed between the two.", "The transition across r²SCAN's least direct gap, at Γ, is weak: its Kane energy 2|p|²/m is 0.57 eV, as a mean over polarisations (0.07 along a, 0.17 along b and 1.5 along c). That is summed over the 3 transitions within about 0.03 eV of the lowest. The first transition at that point whose mean Kane energy is 1 eV or more lies 0.49 eV higher.", "Some polarisation reaches 1 per μm at 5.74 eV, and at 6.06 eV all of them do, a spread of 0.31 eV. By axis, it is first reached at 5.95 eV along a, 6.06 eV along b and 5.74 eV along c.", "Up to 13 eV, the mean ε₂, smoothed, has peaks of 5.1 at 10.5 eV and 5.2 at 11.7 eV."]}, "run_times": {"this_property": ["HSE06 single point with band energies (8 atoms, 54 k-points, bands at 1 k-point): 15 s on 16 vCPUs (AMD EPYC).", "r²SCAN single point with independent-particle optics, 2 runs (8 atoms, 144 k-points): 7 s (1 k-point for the optics, 31 empty bands) and 1.7 min (39 empty bands) on 4 vCPUs (AMD EPYC).", "Together these used 11 vCPU-minutes."]}}